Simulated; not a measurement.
{"formula": "SrLa2Te4", "space_group": "Cmcm", "property": "electronic permittivity and Born charges", "method": {"name": "HSE06 perturbation theory, with the ions held, on the structure from r²SCAN+rVV10", "program": "dft", "known_error": "In our tests of HSE06 on 19 crystals without moments, the electronic permittivity was typically 2% from the measured one, and at worst 35% too low."}, "notes": ["The indices and the reflectance, at normal incidence, hold well below the gap and above the vibrations, and the polarisability is by Clausius and Mossotti's relation. A single permittivity is a mean over directions, and the single index and the reflectance follow from the mean electronic permittivity. The principal indices are listed lowest first, and the birefringence is their spread.", "Tensors have x along a and y in the plane of a and b, and a Born tensor is that of the atom at its site's listed position, with a row for each direction of the field. An element's sites are numbered in the structure's order.", "The structure's stability wasn't tested in HSE06.", "The values leave out spin–orbit coupling.", "The remaining notes are on the crystal's structure and ground state.", "Without spin–orbit coupling, a narrow gap in r²SCAN+rVV10 of a compound of Sb, Te, Hg or Tl can be too wide as well as too narrow.", "With spin–orbit coupling a gap in r²SCAN+rVV10 is usually too narrow, so it needn't be nearer the real one than the gap without."], "caution": "Some of these results are doubtful; see the notes after them.", "structure": {"cell": {"a": 4.563, "b": 15.027, "c": 15.546}, "sites": [["Sr", "4c", 0, 0.1147, 0.25], ["La", "8f", 0, 0.3655, 0.0701], ["Te", "4a", 0, 0, 0], ["Te", "4c", 0, 0.4587, 0.25], ["Te", "8f", 0, 0.2745, 0.6204]], "relaxed_in": "r²SCAN+rVV10", "starting_structure": "a calculated one from the Alexandria database"}, "values": {"electronic_permittivity": 6.98, "refractive_index": 2.64, "principal_refractive_indices": [2.615, 2.643, 2.668], "birefringence": 0.053, "reflectance_below_the_gap": 0.203, "electronic_polarisability_Å3_per_formula_unit": 42.4, "electronic_permittivity_tensor": [[7.12, 0, 0], [0, 6.99, 0], [0, 0, 6.84]], "born_charges_e": [{"site": "Sr", "mean": 2.72, "tensor": [[2.75, 0, 0], [0, 2.78, 0], [0, 0, 2.62]]}, {"site": "La", "mean": 4.07, "tensor": [[4.4, 0, 0], [0, 4.05, 0.38], [0, 0.43, 3.76]]}, {"site": "Te1", "mean": -2.9, "tensor": [[-3.78, 0, 0], [0, -3.09, 0.83], [0, 0.9, -1.83]]}, {"site": "Te2", "mean": -2.73, "tensor": [[-1.69, 0, 0], [0, -2.56, 0], [0, 0, -3.94]]}, {"site": "Te3", "mean": -2.61, "tensor": [[-3.04, 0, 0], [0, -2.61, -0.06], [0, -0.24, -2.19]]}]}, "ground_state": {"method": "r²SCAN+rVV10", "program": "dft", "energy_above_hull_meV_per_atom": 75, "magnetic_order": "none"}, "notes_on_the_results": {"notes": ["Those differ slightly, which adds to the error of any difference between the runs, and can by itself fail a check.", "The field's k-mesh was a little too coarse. So HSE06's response is corrected by two thirds of the change that r²SCAN shows from that mesh to a converged one, since HSE06's electronic permittivity changed by about that share in our tests. Uncorrected, the mean electronic permittivity is 6.89.", "Where the gap without exact exchange is narrow or closed, as it is here, HSE06's electronic permittivity can be far off.", "The remaining notes are on the crystal's structure and ground state.", "The crystal lies 75 meV per atom above another structure of this formula, one built by analogy in space group I-42d."]}, "run_times": {"this_property": ["HSE06 single point (14 atoms, 20 k-points): 19 s on 16 vCPUs (AMD EPYC).", "HSE06 DFPT permittivity and Born charges with their ground state (14 atoms, 20 k-points): 29 min on 32 vCPUs (AMD EPYC).", "r²SCAN DFPT permittivity and Born charges with their ground state (14 atoms, 20 k-points): 3.7 min on 16 vCPUs (Intel Xeon).", "r²SCAN DFPT permittivity and Born charges with their ground state (14 atoms, 48 k-points, further k-points of its own for the field's response): 5.7 min on 16 vCPUs (Intel Xeon).", "Together these used 18 vCPU-hours."]}}